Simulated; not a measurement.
{"material": "amorphous Mg₀.₉P₀.₁O₁.₁₅ on Si", "family": "amorphous insulators on silicon, germanium and other cubic channels", "design": {"channel": "Si", "host": "Mg", "guest": "P", "share": 0.1, "nitrogen": 0}, "what": "one periodic stack of amorphous Mg₀.₉P₀.₁O₁.₁₅ and Si(001), with two interfaces", "formula": "Mg59O90P6Si88", "method": "A stack is periodic, with two abrupt interfaces on Si(001), and has no native oxide, interlayer, hydrogen or fixed charge. The insulator has just enough extra anions to take the electrons of the faces' cut bonds. The insulator was melted and quenched between the faces by the learned potential PET-MAD, with every mass set to 25 u, under restraints that keep the channel whole, its back bonds free of anions, the anions apart and the film unpolarised. Then r²SCAN relaxed it for up to about eight steps at one k-point, with the channel's inner planes held, and lined up the two sides by the potentials at their atoms. The insulator's edges are medians over 6 cells of the glass alone, which PET-MAD quenched and r²SCAN relaxed. They are from PBE0 with 1/ε∞ of exact exchange, in one snapshot of PET-MAD's zero-point and 300 K vibrations. The channel's edges are HSE06's at r²SCAN's lattice, with the valence edge raised as spin–orbit coupling raises r²SCAN's. The code is our DFT code, but for the channel's lattice and spin–orbit shift and the glass's ε∞, which are VASP's.", "check_against_measurements": {"summary": "This method failed its check, against internal photoemission from one group on 12 channels and photoemission from seven groups on silicon. Between channels, a change in the insulator's conduction edge over the channel's valence edge was 0.68 eV off (root mean square), where 0.5 was allowed and predicting no change gives 0.70. A change of insulator was 0.69 eV off for electrons, against 0.64, and 0.87 for holes, against 0.92. Without silica, both were about twice as far off as predicting no change. Against internal photoemission, the conduction edges of insulators other than silica lay 0.5 eV too low on silicon, on average, and 0.5 eV too high on germanium. Barriers for holes were 0.7 eV too high on average, and Al₂O₃'s and HfO₂'s on silicon 0.9 to 2.3 eV too high. Nine of the alloy channels weren't compared, SiGe among them. The channel's gap, which the barrier for electrons subtracts, is unchecked, as are the density, the permittivity and the bonds.", "properties": {}}, "caveats": ["The potential feels no long-range field, and it sets where the ions near the interface end up, and so the interface's dipole. Melting eight pairs again in r²SCAN moved their mean barriers by up to 0.7 eV, and the standard errors leave that out.", "A stack has a gap if r²SCAN gives it over 0.3 eV at its one k-point. The others are averaged in, and the mean is unsound if they are the majority.", "By our own rule, a cell is partly crystallised if its cations' strongest Bragg peak is over half a perfect crystal's. Glassy ones have 0.15 to 0.4 of it, and some lie between.", "The hybrid's gaps of these glasses can miss those of real films by about 2 eV either way. Silica's is 9.9 eV against a measured 8.9 (Afanas'ev and Stesmans, 2000)."], "against_photoemission": "This very pair wasn't compared. In the check's MgO on Si, the insulator's conduction edge over the channel's valence edge is 0.80 eV below one group's measured value, and the barrier for holes is 0.31 eV above what follows from that group's gap of the insulator. This design may miss by another amount.", "this_stack": {"electron_barrier_ev": 2.316, "hole_barrier_ev": 2.844, "r2scan_gap_at_one_k_point_ev": 0.09}, "mean_of_all_stacks": {"electron_barrier_ev": 1.872, "hole_barrier_ev": 3.289, "percent_with_a_gap": 60.0}, "partly_crystallised": false, "strongest_bragg_peak_of_the_cations": 0.198, "mean_atom_of_the_channel_faces": {"bonds_to_insulator_anions": 2.0, "bonds_to_insulator_cations": 0.062, "bonds_along_the_face": 0.0, "share_with_under_four_bonds": 0.0}, "largest_force_left_ev_angstrom": 0.108, "quench_ps": 14.4, "structure_from_learned_potential": {"lattice_angstrom": [[10.88, 0.0, 0.0], [0.0, 10.88, 0.0], [0.0, 0.0, 31.573]], "sites_fractional": [["Si", 0.0334, 0.0266, 0.4338], ["Si", 0.2485, 0.2313, 0.4292], ["Si", 0.9978, 0.4701, 0.4297], ["Si", 0.2662, 0.7706, 0.4344], ["Si", 0.4897, 0.9759, 0.4252], ["Si", 0.7814, 0.2724, 0.4344], ["Si", 0.5231, 0.5291, 0.4313], ["Si", 0.7395, 0.7285, 0.4305], ["Si", 0.132, 0.3648, 0.3851], ["Si", 0.3835, 0.1236, 0.3854], ["Si", 0.1251, 0.8752, 0.3897], ["Si", 0.3742, 0.6285, 0.3894], ["Si", 0.6315, 0.3775, 0.3911], ["Si", 0.8817, 0.1262, 0.3904], ["Si", 0.6323, 0.8661, 0.3854], ["Si", 0.8822, 0.6177, 0.3892], ["Si", 0.9994, 0.2475, 0.3436], ["Si", 0.25, 0.9992, 0.3447], ["Si", 0.0004, 0.7502, 0.3462], ["Si", 0.2522, 0.5013, 0.3454], ["Si", 0.5062, 0.2552, 0.3455], ["Si", 0.7543, 0.0022, 0.346], ["Si", 0.4983, 0.7488, 0.3438], ["Si", 0.7524, 0.4999, 0.3452], ["Si", 0.125, 0.125, 0.3015], ["Si", 0.375, 0.375, 0.3015], ["Si", 0.125, 0.625, 0.3015], ["Si", 0.375, 0.875, 0.3015], ["Si", 0.625, 0.125, 0.3015], ["Si", 0.875, 0.375, 0.3015], ["Si", 0.625, 0.625, 0.3015], ["Si", 0.875, 0.875, 0.3015], ["Si", 0.0, 0.0, 0.2584], ["Si", 0.25, 0.25, 0.2584], ["Si", 0.0, 0.5, 0.2584], ["Si", 0.25, 0.75, 0.2584], ["Si", 0.5, 0.0, 0.2584], ["Si", 0.75, 0.25, 0.2584], ["Si", 0.5, 0.5, 0.2584], ["Si", 0.75, 0.75, 0.2584], ["Si", 0.125, 0.375, 0.2154], ["Si", 0.375, 0.125, 0.2154], ["Si", 0.125, 0.875, 0.2154], ["Si", 0.375, 0.625, 0.2154], ["Si", 0.625, 0.375, 0.2154], ["Si", 0.875, 0.125, 0.2154], ["Si", 0.625, 0.875, 0.2154], ["Si", 0.875, 0.625, 0.2154], ["Si", 0.0, 0.25, 0.1723], ["Si", 0.25, 0.0, 0.1723], ["Si", 0.0, 0.75, 0.1723], ["Si", 0.25, 0.5, 0.1723], ["Si", 0.5, 0.25, 0.1723], ["Si", 0.75, 0.0, 0.1723], ["Si", 0.5, 0.75, 0.1723], ["Si", 0.75, 0.5, 0.1723], ["Si", 0.125, 0.125, 0.1292], ["Si", 0.375, 0.375, 0.1292], ["Si", 0.125, 0.625, 0.1292], ["Si", 0.375, 0.875, 0.1292], ["Si", 0.625, 0.125, 0.1292], ["Si", 0.875, 0.375, 0.1292], ["Si", 0.625, 0.625, 0.1292], ["Si", 0.875, 0.875, 0.1292], ["Si", 0.9981, 0.0023, 0.085], ["Si", 0.2469, 0.2528, 0.0851], ["Si", 0.9961, 0.505, 0.0854], ["Si", 0.2551, 0.7464, 0.0869], ["Si", 0.4977, 0.0054, 0.0859], ["Si", 0.747, 0.2532, 0.0859], ["Si", 0.4977, 0.5048, 0.084], ["Si", 0.7475, 0.7556, 0.0843], ["Si", 0.1229, 0.3799, 0.0422], ["Si", 0.3729, 0.1302, 0.0419], ["Si", 0.1307, 0.8731, 0.0466], ["Si", 0.3754, 0.6296, 0.0383], ["Si", 0.626, 0.3825, 0.0416], ["Si", 0.8722, 0.131, 0.0418], ["Si", 0.626, 0.8888, 0.0413], ["Si", 0.8794, 0.6398, 0.0408], ["Si", 0.9732, 0.2786, 0.9994], ["Si", 0.2599, 0.9843, 0.0016], ["Si", 0.0332, 0.7435, 0.9975], ["Si", 0.2255, 0.5194, 0.9965], ["Si", 0.5141, 0.2411, 0.9992], ["Si", 0.7304, 0.0342, 0.9957], ["Si", 0.4797, 0.7896, 0.9987], ["Si", 0.7726, 0.4941, 0.0001], ["O", 0.4682, 0.4671, 0.7747], ["O", 0.6621, 0.3852, 0.6345], ["Mg", 0.0075, 0.2069, 0.5891], ["O", 0.2955, 0.7997, 0.7775], ["O", 0.1964, 0.3249, 0.7127], ["Mg", 0.1366, 0.1673, 0.9267], ["Mg", 0.6333, 0.777, 0.6372], ["Mg", 0.9087, 0.5319, 0.8213], ["P", 0.2067, 0.6592, 0.7017], ["O", 0.9763, 0.3769, 0.8575], ["Mg", 0.117, 0.7336, 0.784], ["Mg", 0.6346, 0.6442, 0.9261], ["Mg", 0.1849, 0.152, 0.6705], ["Mg", 0.8192, 0.0488, 0.5824], ["Mg", 0.0538, 0.8433, 0.5905], ["O", 0.232, 0.7496, 0.4833], ["O", 0.6477, 0.017, 0.7735], ["Mg", 0.2528, 0.1838, 0.7605], ["O", 0.8995, 0.6025, 0.8852], ["O", 0.3025, 0.2984, 0.4703], ["Mg", 0.3575, 0.3597, 0.9147], ["O", 0.1828, 0.4052, 0.6117], ["Mg", 0.6532, 0.6528, 0.8122], ["O", 0.252, 0.2363, 0.8882], ["Mg", 0.3754, 0.7161, 0.6315], ["O", 0.9304, 0.4108, 0.764], ["Mg", 0.5405, 0.1223, 0.7376], ["Mg", 0.3863, 0.9188, 0.5014], ["O", 0.6411, 0.2163, 0.6922], ["O", 0.8819, 0.3951, 0.9878], ["Mg", 0.8055, 0.0997, 0.7628], ["O", 0.9904, 0.2336, 0.9509], ["O", 0.5149, 0.2498, 0.8562], ["O", 0.578, 0.7092, 0.7593], ["Mg", 0.3734, 0.3902, 0.7261], ["O", 0.6742, 0.694, 0.5816], ["Mg", 0.5707, 0.6074, 0.5178], ["Mg", 0.6553, 0.2983, 0.575], ["Mg", 0.9812, 0.654, 0.6733], ["O", 0.7533, 0.0262, 0.6395], ["O", 0.5198, 0.011, 0.8955], ["Mg", 0.9441, 0.9867, 0.8382], ["O", 0.9015, 0.5042, 0.5482], ["Mg", 0.3615, 0.093, 0.8698], ["P", 0.8583, 0.4008, 0.7189], ["O", 0.8318, 0.7101, 0.8203], ["Mg", 0.8534, 0.1652, 0.6721], ["Mg", 0.1225, 0.4353, 0.7607], ["Mg", 0.0939, 0.3908, 0.6648], ["O", 0.2719, 0.0898, 0.8143], ["Mg", 0.6882, 0.9355, 0.8986], ["O", 0.4692, 0.4976, 0.4772], ["Mg", 0.8735, 0.4203, 0.9127], ["O", 0.0862, 0.5693, 0.8056], ["Mg", 0.0967, 0.9168, 0.9132], ["O", 0.9686, 0.1326, 0.7958], ["O", 0.2938, 0.0284, 0.5383], ["O", 0.9979, 0.9889, 0.4814], ["O", 0.532, 0.6415, 0.6557], ["O", 0.5281, 0.0113, 0.4728], ["O", 0.0615, 0.2547, 0.531], ["O", 0.5346, 0.2022, 0.6236], ["Mg", 0.236, 0.9185, 0.821], ["O", 0.3594, 0.6855, 0.9023], ["O", 0.0758, 0.5027, 0.4715], ["O", 0.5259, 0.52, 0.8977], ["O", 0.7278, 0.9625, 0.539], ["O", 0.0889, 0.7178, 0.7216], ["O", 0.4653, 0.7642, 0.5262], ["O", 0.3666, 0.8857, 0.982], ["Mg", 0.6392, 0.4009, 0.7743], ["Mg", 0.6167, 0.873, 0.7372], ["O", 0.5021, 0.8894, 0.6117], ["Mg", 0.4691, 0.3533, 0.5134], ["Mg", 0.8852, 0.2862, 0.8127], ["O", 0.7389, 0.5319, 0.9523], ["O", 0.1462, 0.1261, 0.4443], ["Mg", 0.1134, 0.0743, 0.5243], ["O", 0.2032, 0.3284, 0.8029], ["Mg", 0.1479, 0.4481, 0.8471], ["O", 0.1564, 0.5879, 0.6637], ["O", 0.944, 0.4845, 0.6891], ["O", 0.9714, 0.7565, 0.544], ["O", 0.7459, 0.2852, 0.9031], ["P", 0.8563, 0.7276, 0.8686], ["O", 0.7755, 0.0114, 0.9475], ["Mg", 0.2955, 0.7013, 0.5402], ["O", 0.4786, 0.6539, 0.8361], ["Mg", 0.3187, 0.952, 0.5954], ["O", 0.8235, 0.2281, 0.5723], ["O", 0.186, 0.0333, 0.9614], ["O", 0.4684, 0.3698, 0.6755], ["O", 0.8957, 0.0305, 0.7145], ["O", 0.0034, 0.0188, 0.5746], ["Mg", 0.8472, 0.902, 0.6717], ["O", 0.6318, 0.6297, 0.4478], ["O", 0.9426, 0.8344, 0.876], ["O", 0.7439, 0.226, 0.4806], ["O", 0.72, 0.7905, 0.6916], ["Mg", 0.8504, 0.6576, 0.5764], ["O", 0.367, 0.5549, 0.5956], ["O", 0.8889, 0.375, 0.4475], ["O", 0.02, 0.2232, 0.6504], ["O", 0.585, 0.4557, 0.5514], ["Mg", 0.5729, 0.5352, 0.6072], ["O", 0.1989, 0.0468, 0.7221], ["Mg", 0.3249, 0.9123, 0.7249], ["O", 0.7752, 0.0472, 0.8596], ["O", 0.6197, 0.1365, 0.986], ["O", 0.4751, 0.2775, 0.9514], ["Mg", 0.175, 0.3733, 0.5062], ["O", 0.3733, 0.8813, 0.438], ["O", 0.799, 0.7893, 0.4703], ["Mg", 0.6359, 0.6298, 0.7073], ["Mg", 0.8814, 0.8837, 0.5122], ["Mg", 0.5618, 0.0303, 0.6486], ["Mg", 0.6357, 0.3871, 0.8678], ["P", 0.2683, 0.4633, 0.5804], ["Mg", 0.6392, 0.1224, 0.8264], ["Mg", 0.3822, 0.1802, 0.5757], ["P", 0.4187, 0.5913, 0.8745], ["Mg", 0.8669, 0.1388, 0.908], ["Mg", 0.8898, 0.3358, 0.5255], ["O", 0.1231, 0.626, 0.9862], ["O", 0.3296, 0.484, 0.8621], ["Mg", 0.3935, 0.3299, 0.8126], ["Mg", 0.0285, 0.6013, 0.5209], ["O", 0.7238, 0.757, 0.8871], ["O", 0.268, 0.5704, 0.7336], ["O", 0.9317, 0.774, 0.6333], ["O", 0.0094, 0.8241, 0.9573], ["O", 0.0626, 0.8972, 0.7994], ["Mg", 0.4014, 0.8635, 0.9149], ["O", 0.7177, 0.4856, 0.8243], ["O", 0.0328, 0.0781, 0.8845], ["P", 0.5748, 0.2965, 0.6583], ["O", 0.5439, 0.7714, 0.9528], ["O", 0.2963, 0.7598, 0.687], ["Mg", 0.0436, 0.0134, 0.7519], ["O", 0.2925, 0.105, 0.6244], ["O", 0.4906, 0.9741, 0.7052], ["O", 0.7234, 0.2458, 0.7889], ["O", 0.2628, 0.9288, 0.8828], ["Mg", 0.6442, 0.0994, 0.5082], ["Mg", 0.5982, 0.847, 0.5576], ["Mg", 0.4107, 0.6498, 0.7755], ["O", 0.3264, 0.3549, 0.555], ["Mg", 0.5906, 0.1781, 0.916], ["O", 0.1975, 0.5367, 0.5447], ["O", 0.7371, 0.4815, 0.7264], ["O", 0.2661, 0.449, 0.9554], ["Mg", 0.1303, 0.1837, 0.839], ["O", 0.5328, 0.2034, 0.5394], ["O", 0.4226, 0.2356, 0.7578], ["O", 0.24, 0.7928, 0.592]]}, "structure_after_r2scan": {"lattice_angstrom": [[10.88, 0.0, 0.0], [0.0, 10.88, 0.0], [0.0, 0.0, 31.573]], "sites_fractional": [["Si", 0.0323, 0.0257, 0.4351], ["Si", 0.2464, 0.2322, 0.4297], ["Si", 0.9936, 0.4693, 0.4288], ["Si", 0.2626, 0.7692, 0.4343], ["Si", 0.4864, 0.9737, 0.4272], ["Si", 0.7766, 0.2708, 0.4345], ["Si", 0.5262, 0.5294, 0.436], ["Si", 0.7411, 0.7315, 0.4301], ["Si", 0.1314, 0.3657, 0.3846], ["Si", 0.3831, 0.1234, 0.3861], ["Si", 0.1231, 0.8752, 0.3893], ["Si", 0.3739, 0.6237, 0.3914], ["Si", 0.6268, 0.3769, 0.3918], ["Si", 0.8789, 0.1233, 0.3909], ["Si", 0.6305, 0.8687, 0.3856], ["Si", 0.8822, 0.6192, 0.3881], ["Si", 0.9979, 0.2462, 0.3446], ["Si", 0.2497, 0.9992, 0.3454], ["Si", 0.0004, 0.7504, 0.3456], ["Si", 0.2524, 0.5013, 0.3456], ["Si", 0.5049, 0.2543, 0.3457], ["Si", 0.7529, 0.0017, 0.3458], ["Si", 0.4967, 0.7471, 0.3454], ["Si", 0.7505, 0.4987, 0.3461], ["Si", 0.125, 0.125, 0.3015], ["Si", 0.375, 0.375, 0.3015], ["Si", 0.125, 0.625, 0.3015], ["Si", 0.375, 0.875, 0.3015], ["Si", 0.625, 0.125, 0.3015], ["Si", 0.875, 0.375, 0.3015], ["Si", 0.625, 0.625, 0.3015], ["Si", 0.875, 0.875, 0.3015], ["Si", 0.0, 0.0, 0.2584], ["Si", 0.25, 0.25, 0.2584], ["Si", 0.0, 0.5, 0.2584], ["Si", 0.25, 0.75, 0.2584], ["Si", 0.5, 0.0, 0.2584], ["Si", 0.75, 0.25, 0.2584], ["Si", 0.5, 0.5, 0.2584], ["Si", 0.75, 0.75, 0.2584], ["Si", 0.125, 0.375, 0.2154], ["Si", 0.375, 0.125, 0.2154], ["Si", 0.125, 0.875, 0.2154], ["Si", 0.375, 0.625, 0.2154], ["Si", 0.625, 0.375, 0.2154], ["Si", 0.875, 0.125, 0.2154], ["Si", 0.625, 0.875, 0.2154], ["Si", 0.875, 0.625, 0.2154], ["Si", 0.0, 0.25, 0.1723], ["Si", 0.25, 0.0, 0.1723], ["Si", 0.0, 0.75, 0.1723], ["Si", 0.25, 0.5, 0.1723], ["Si", 0.5, 0.25, 0.1723], ["Si", 0.75, 0.0, 0.1723], ["Si", 0.5, 0.75, 0.1723], ["Si", 0.75, 0.5, 0.1723], ["Si", 0.125, 0.125, 0.1292], ["Si", 0.375, 0.375, 0.1292], ["Si", 0.125, 0.625, 0.1292], ["Si", 0.375, 0.875, 0.1292], ["Si", 0.625, 0.125, 0.1292], ["Si", 0.875, 0.375, 0.1292], ["Si", 0.625, 0.625, 0.1292], ["Si", 0.875, 0.875, 0.1292], ["Si", 0.998, 0.0013, 0.0858], ["Si", 0.2463, 0.2522, 0.0858], ["Si", 0.996, 0.5031, 0.0856], ["Si", 0.2547, 0.7455, 0.0873], ["Si", 0.4972, 0.0042, 0.0866], ["Si", 0.7468, 0.2518, 0.0862], ["Si", 0.4969, 0.5038, 0.0847], ["Si", 0.7473, 0.7543, 0.0851], ["Si", 0.1204, 0.3749, 0.0425], ["Si", 0.3687, 0.1258, 0.043], ["Si", 0.1269, 0.87, 0.0477], ["Si", 0.3728, 0.6255, 0.0389], ["Si", 0.621, 0.3776, 0.0425], ["Si", 0.8702, 0.1259, 0.0423], ["Si", 0.623, 0.8837, 0.0424], ["Si", 0.8751, 0.6353, 0.0416], ["Si", 0.9684, 0.2745, 0.0004], ["Si", 0.2562, 0.9797, 0.0031], ["Si", 0.0293, 0.7372, 0.9997], ["Si", 0.2223, 0.5147, 0.9977], ["Si", 0.5096, 0.2343, 0.0009], ["Si", 0.7254, 0.0282, 0.9979], ["Si", 0.4756, 0.7856, 0.0001], ["Si", 0.7666, 0.4884, 0.002], ["O", 0.4527, 0.4482, 0.7758], ["O", 0.6513, 0.3591, 0.641], ["Mg", 0.9992, 0.2063, 0.5911], ["O", 0.279, 0.7796, 0.7802], ["O", 0.1807, 0.3076, 0.7142], ["Mg", 0.1238, 0.1574, 0.9278], ["Mg", 0.6003, 0.7529, 0.6342], ["Mg", 0.8933, 0.5123, 0.8234], ["P", 0.1851, 0.6401, 0.7064], ["O", 0.9612, 0.3555, 0.8589], ["Mg", 0.099, 0.7143, 0.7882], ["Mg", 0.6197, 0.6291, 0.9277], ["Mg", 0.1703, 0.1324, 0.6726], ["Mg", 0.8097, 0.0454, 0.5847], ["Mg", 0.0397, 0.8342, 0.593], ["O", 0.224, 0.7483, 0.4826], ["O", 0.6281, 0.9942, 0.7765], ["Mg", 0.2328, 0.167, 0.7623], ["O", 0.8866, 0.5833, 0.8868], ["O", 0.2965, 0.3013, 0.4711], ["Mg", 0.3476, 0.3481, 0.9161], ["O", 0.1286, 0.3884, 0.6081], ["Mg", 0.6406, 0.6332, 0.8125], ["O", 0.2385, 0.2271, 0.8893], ["Mg", 0.3281, 0.6825, 0.636], ["O", 0.9121, 0.3926, 0.7646], ["Mg", 0.5164, 0.0984, 0.742], ["Mg", 0.3778, 0.9114, 0.5028], ["O", 0.6121, 0.1927, 0.6979], ["O", 0.8784, 0.3923, 0.9906], ["Mg", 0.786, 0.0771, 0.7659], ["O", 0.9799, 0.2312, 0.9512], ["O", 0.4984, 0.2336, 0.8583], ["O", 0.5626, 0.6894, 0.76], ["Mg", 0.3565, 0.3706, 0.7275], ["O", 0.665, 0.6989, 0.5779], ["Mg", 0.5606, 0.6021, 0.5353], ["Mg", 0.6434, 0.2916, 0.5796], ["Mg", 0.9635, 0.6347, 0.6749], ["O", 0.7461, 0.0208, 0.6418], ["O", 0.5103, 0.998, 0.897], ["Mg", 0.9311, 0.9683, 0.841], ["O", 0.8771, 0.499, 0.5447], ["Mg", 0.3478, 0.081, 0.8715], ["P", 0.839, 0.3822, 0.7198], ["O", 0.8176, 0.6922, 0.8223], ["Mg", 0.8486, 0.1455, 0.676], ["Mg", 0.1049, 0.4186, 0.7631], ["Mg", 0.0756, 0.3714, 0.6675], ["O", 0.2566, 0.0733, 0.8162], ["Mg", 0.6783, 0.9187, 0.9022], ["O", 0.4863, 0.4961, 0.4834], ["Mg", 0.8621, 0.402, 0.9143], ["O", 0.0694, 0.5497, 0.8085], ["Mg", 0.0877, 0.9045, 0.915], ["O", 0.9527, 0.1132, 0.7977], ["O", 0.2848, 0.0171, 0.5403], ["O", 0.9984, 0.9852, 0.4824], ["O", 0.4982, 0.6246, 0.6572], ["O", 0.523, 0.0072, 0.475], ["O", 0.0467, 0.2455, 0.5305], ["O", 0.5197, 0.1808, 0.6264], ["Mg", 0.2231, 0.9014, 0.8235], ["O", 0.3524, 0.6725, 0.9041], ["O", 0.0676, 0.4996, 0.4716], ["O", 0.5133, 0.5029, 0.8988], ["O", 0.7225, 0.9641, 0.539], ["O", 0.0647, 0.6927, 0.7258], ["O", 0.4488, 0.759, 0.5301], ["O", 0.3625, 0.8811, 0.984], ["Mg", 0.623, 0.3796, 0.7758], ["Mg", 0.5969, 0.8534, 0.7382], ["O", 0.496, 0.8907, 0.6109], ["Mg", 0.4512, 0.3516, 0.5187], ["Mg", 0.8691, 0.2673, 0.8135], ["O", 0.7271, 0.5207, 0.9545], ["O", 0.1435, 0.1271, 0.443], ["Mg", 0.1049, 0.0656, 0.5283], ["O", 0.1861, 0.3111, 0.8045], ["Mg", 0.1334, 0.4293, 0.8496], ["O", 0.1414, 0.5699, 0.6668], ["O", 0.9239, 0.4647, 0.6895], ["O", 0.9621, 0.7492, 0.5453], ["O", 0.7323, 0.2698, 0.9051], ["P", 0.8439, 0.7093, 0.8706], ["O", 0.768, 0.0, 0.9498], ["Mg", 0.2755, 0.6993, 0.5402], ["O", 0.4676, 0.6377, 0.8373], ["Mg", 0.3135, 0.9361, 0.5982], ["O", 0.812, 0.2239, 0.5739], ["O", 0.1807, 0.0289, 0.9633], ["O", 0.4501, 0.3547, 0.6741], ["O", 0.8769, 0.0058, 0.7176], ["O", 0.9914, 0.0099, 0.5759], ["Mg", 0.8253, 0.8833, 0.6721], ["O", 0.6336, 0.6329, 0.4434], ["O", 0.9326, 0.8141, 0.878], ["O", 0.7419, 0.2279, 0.4815], ["O", 0.6912, 0.7745, 0.6885], ["Mg", 0.8364, 0.6517, 0.5771], ["O", 0.3255, 0.521, 0.6061], ["O", 0.8841, 0.3741, 0.4438], ["O", 0.0073, 0.2034, 0.6531], ["O", 0.5477, 0.4447, 0.5646], ["Mg", 0.5029, 0.4787, 0.6231], ["O", 0.1802, 0.0281, 0.7244], ["Mg", 0.3058, 0.8934, 0.7282], ["O", 0.7635, 0.0286, 0.8621], ["O", 0.6154, 0.1304, 0.9877], ["O", 0.465, 0.2665, 0.9533], ["Mg", 0.1588, 0.3641, 0.5056], ["O", 0.3699, 0.8788, 0.4384], ["O", 0.8039, 0.7922, 0.4692], ["Mg", 0.6155, 0.6128, 0.7075], ["Mg", 0.8772, 0.8832, 0.5142], ["Mg", 0.5566, 0.0125, 0.6524], ["Mg", 0.6223, 0.3693, 0.8688], ["P", 0.2314, 0.4434, 0.5822], ["Mg", 0.6228, 0.0994, 0.8301], ["Mg", 0.3707, 0.1639, 0.5775], ["P", 0.4071, 0.5765, 0.8758], ["Mg", 0.8547, 0.125, 0.9091], ["Mg", 0.8747, 0.3252, 0.5263], ["O", 0.1208, 0.6222, 0.9881], ["O", 0.3156, 0.4717, 0.8633], ["Mg", 0.376, 0.3128, 0.8142], ["Mg", 0.0092, 0.5936, 0.5205], ["O", 0.7138, 0.741, 0.89], ["O", 0.2491, 0.551, 0.7372], ["O", 0.9187, 0.7581, 0.6351], ["O", 0.0013, 0.8183, 0.9598], ["O", 0.0492, 0.8794, 0.8025], ["Mg", 0.3938, 0.8511, 0.9158], ["O", 0.7039, 0.4663, 0.8251], ["O", 0.021, 0.0629, 0.8868], ["P", 0.5589, 0.271, 0.662], ["O", 0.5377, 0.7642, 0.954], ["O", 0.2703, 0.7441, 0.6915], ["Mg", 0.0259, 0.9921, 0.7545], ["O", 0.2731, 0.0912, 0.6249], ["O", 0.4704, 0.9542, 0.7075], ["O", 0.7056, 0.2243, 0.7921], ["O", 0.2526, 0.9149, 0.8853], ["Mg", 0.6384, 0.102, 0.5096], ["Mg", 0.5901, 0.8521, 0.5573], ["Mg", 0.3953, 0.6306, 0.7778], ["O", 0.2973, 0.3378, 0.5579], ["Mg", 0.5788, 0.1641, 0.9182], ["O", 0.1813, 0.5282, 0.5456], ["O", 0.7177, 0.4624, 0.7272], ["O", 0.261, 0.4435, 0.9565], ["Mg", 0.114, 0.168, 0.8405], ["O", 0.5223, 0.2004, 0.5413], ["O", 0.4022, 0.2179, 0.7592], ["O", 0.2244, 0.7795, 0.5946]]}, "definitions": "The barrier for holes is the channel's valence edge less the insulator's, and that for electrons is the insulator's conduction edge less the channel's. By our own rule, the glass's valence edge passes over one filled level for every 20 anions, which in oxides usually puts it 0.2 to 0.7 eV under the highest, and with nitrogen can put it further. Its conduction edge passes over up to as many empty levels that are spread over fewer than ten atoms.", "run_times": ["r²SCAN and HSE06 on the channel's crystal in our DFT code (8 atoms): 26 s on 16 vCPUs (Intel Xeon).", "melt, quench and vibrations of the glass with PET-MAD, 6 runs (129 atoms): 1,423 to 2,950 s each on 4 vCPUs (AMD EPYC, Intel Xeon).", "r²SCAN relaxation of the glass in our DFT code, 6 runs (129 atoms): 160 to 413 s each on 16 vCPUs (Intel Xeon).", "levels of the glass in our DFT code, once with HSE06 and twice with dielectric-dependent PBE0, 6 runs (129 atoms): 601 to 779 s each on 16 vCPUs (Intel Xeon).", "melt and quench of the insulator on the channel with PET-MAD, 10 runs (243 atoms): 564 to 1,978 s each on 16 vCPUs (AMD EPYC, Intel Xeon).", "r²SCAN relaxation of the stack in our DFT code, 10 runs (243 atoms): 98 to 463 s each on 16 vCPUs (AMD EPYC, Intel Xeon)."]}